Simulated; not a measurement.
{"formula": "BaSm2PtO5", "space_group": "P4/mbm", "property": "point defect", "of": {"defect": "Sm on Pt's site"}, "method": {"name": "r²SCAN supercell at one k-point, searched from several starting structures in PBEsol, corrected for its size, and set against HSE06's band edges, with the 4f electrons of Sm held in the core, as many as Sm³⁺ has", "program": "VASP 6.6.1, with our DFT code for the band edges and the permittivity, and pydefect 0.10.1 for the correction", "known_error": "This sort of defect wasn't checked systematically, but donors' levels deeper than 0.1 eV were 0.4 eV from measured ones on average, and anion vacancies' 0.6 eV; any level at which the 4f shell of Sm gains or loses an electron is missing, and so is any charge that needs one; formation energies were 0.5 eV off for Schottky and Frenkel pairs, nearly all in halides, and a like calculation of neutral oxygen vacancies was 0.8 eV off."}, "notes": ["Charges from +1 to −1 were calculated, in a supercell of 72 atoms whose images lie 11.1 Å apart. There, at one mean-value k-point, away from Γ, VASP relaxed nine defect structures with PBEsol, and then, with r²SCAN, the best at each charge that the defect held. A relaxation stops, often at its first step in the second functional, once it is predicted to gain under 4 meV more in the first or 8 meV in the second, and that gain is counted. One that runs out of steps may have up to 50 meV left. The size correction (after Kumagai and Oba) uses a static permittivity of 23 to 24 by axis.", "O₂ is taken as no richer than at 1000 K and 1 bar, and all else is at 0 K.", "The remaining notes are on the crystal's structure and ground state.", "Sm is calculated as trivalent, with its 4f electrons held in the core, so their moment and levels are left out. Its PAW file is pslibrary's, regenerated with an added f projector that was set by agreement with VASP.", "Sm's empty 4f level may really lie below the conduction band, and narrow the gap.", "The gap in r²SCAN is usually too narrow, unless a real 4f level lies inside it.", "With spin–orbit coupling a gap in r²SCAN is usually too narrow, so it needn't be nearer the real one than the gap without.", "The ground state's values with spin–orbit coupling are our DFT code's without it, plus the changes that VASP finds in r²SCAN, since our DFT code can't add it with our PAW files that hold 4f electrons in the core."], "caution": "Some of these results are doubtful; see the notes after them.", "structure": {"cell": {"a": 6.683, "c": 5.915}, "sites": [["Ba", "2a", 0, 0, 0], ["Sm", "4h", 0.1734, 0.6734, 0.5], ["Pt", "2d", 0, 0.5, 0], ["O", "2b", 0, 0, 0.5], ["O", "8k", 0.3603, 0.8603, 0.256]], "relaxed_in": "r²SCAN", "starting_structure": "a measured one from the Crystallography Open Database"}, "values": {"host_band_gap_eV": 3.9, "stable_charges": [1, 0, -1], "transition_levels": [{"charges": "+1/0", "above_valence_band_eV": 2.7, "below_conduction_band_eV": 1.2, "kind": "electron localised at the defect"}, {"charges": "0/-1", "above_valence_band_eV": null, "below_conduction_band_eV": null}], "formation_energy_with_fermi_level_at_valence_band_top_eV": {"+1": 1.21, "0": 3.91, "-1": 7.16}, "formation_energy_with_fermi_level_in_mid_gap_eV": 3.16, "growth_for_these_energies": {"favours_the_defect": "most", "chemical_potentials_from_elements_at_0_K_eV": {"Sm": -6.44, "Pt": 0.0}, "in_equilibrium_with": ["elemental Pt", "solid Sm₂O₃ from the Materials Project", "solid BaSm₂O₄ from the Materials Project"]}, "opposite_growth": {"chemical_potentials_from_elements_at_0_K_eV": {"Sm": -7.51, "Pt": 0.0}, "in_equilibrium_with": ["elemental Pt", "solid BaPtO₃ (structure by analogy)", "solid Sm₂Pt₂O₇ from the Materials Project"], "adds_to_formation_energy_eV": 1.07}, "unpaired_electrons_outside_4f_shells": {"+1": 0, "0": 1, "-1": 0}, "capture_of_a_carrier": {"charge_before": 0, "captures": "hole", "zero_phonon_line_eV": 2.7, "relaxation_energy_eV": 1.4, "mean_phonon_energy_meV": 55, "huang_rhys_factor": 25.5, "classical_barrier_to_nonradiative_capture_eV": 0.3, "emission_peak_if_radiative_eV": 1.3, "emission_width_at_300_K_eV": 0.74}}, "ground_state": {"method": "r²SCAN", "program": "our DFT code", "energy_above_hull_meV_per_atom": 0, "magnetic_order_without_4f_moments": "none"}, "notes_on_the_results": {"notes": ["Aligned by the mean electrostatic potential, HSE06's valence-band top lies 0.82 eV below r²SCAN's, and its conduction-band bottom 0.17 eV above r²SCAN's, whose gap is 2.91 eV with the supercell's settings. These values leave out spin–orbit coupling, which narrows the ground state's gap by 0.14 eV. The 4f electrons of Sm are held in the core, so any band edge, level or trapping that they would bring is left out. Unless it is said below, a deep level stays put while those edges move, so its depth changes by that edge's shift.", "At the level (+1/0) the electron is localised on a single Pt (one with 4 O neighbours). Its energy is taken from the orbital that it fills, in the distorted cell with that orbital empty, since r²SCAN would spread it out, and moves with the conduction-band bottom from r²SCAN to HSE06. The level (0/−1) isn't settled, since if the localised electron comes out too deep, it comes out too near the conduction band. The crossing (+1/−1) doesn't depend on that, and lies 2.97 eV above the valence-band top.", "At a charge of +1, it has 6 O at 2.22 to 2.66 Å, where Pt had 4 O at 2.01 Å, and lies 0.7 Å off the site. At a charge of −1, it has 5 O at 2.09 to 2.22 Å, where Pt had 4 O at 2.01 Å, and one O atom has moved 1.8 Å towards the defect's site. At a charge of 0 the defect has the localised electron. 55% of its orbital is on one Pt, with 24% in all on two O nearby. The Pt's 4 bonds to O, of 2.01 to 2.04 Å, lengthen by between 0.04 and 0.26 Å. The Pt moves 0.19 Å relative to those neighbours.", "At a charge of 0 the defect can capture a hole from the valence-band top, which frees 2.70 eV. The atoms then move, by 5.2 amu^½ Å in mass-weighted distance, and give 1.40 eV to phonons, so the emission peaks at 1.30 eV. Of that relaxation, 0.27 eV is the correction for the cell's size, mostly for the ions' polarisation beyond it. The motion and its forces are only those within the cell. By the forces that set off that motion, the phonons' mean energy is 55 meV, and so the Huang–Rhys factor is 25. That makes the band 0.65 eV wide at half its height in the cold, and 0.74 eV at 300 K. The two states' parabolas cross 0.30 eV up, which is the classical barrier to capture without light. Any error in HSE06's gap passes into these energies. Stiff modes rule the phonons' mean energy, so the Huang–Rhys factor is a lower bound. This isn't the light of a transition within Sm's own d or f shells, which wasn't calculated. The hole is taken from its band's edge, though by this method it first traps itself in this crystal, by 0.41 eV, which would lower the zero-phonon line by as much. In our tests in GaN, this method's emission peaks were 0.15 to 0.9 eV too low.", "By this method an electron also traps itself in the perfect crystal, by 0.79 eV, so no more than the rest of its depth binds it to the defect.", "These numbers aren't settled, and are only for information. Counted from the valence-band top, the runs put the level (0/−1) at 3.25 eV.", "The charge 0 is stable by only 0.27 eV, which is within this method's error, so it may not be stable at all. Only the nearest neighbours are listed, so longer bonds may be left out. In such a compound of Pt, HSE06's gap may be too wide as well as too narrow, and the levels' depths err with it. The edges' error also passes into the formation energies of charged states, and of those with a shallow or localised carrier.", "The remaining notes are on the crystal's structure and ground state.", "The ground state's band edges weren't searched for again with spin–orbit coupling, so its gap with that may be too wide."]}, "run_times": {"this_property": ["Our DFT code, r²SCAN single point (18 atoms, 36 k-points): 8 s on 4 vCPUs (AMD EPYC).", "Our DFT code, HSE06 single point with band energies (18 atoms, 36 k-points, bands at 3 k-points): 2.1 min on 16 vCPUs (AMD EPYC).", "Our DFT code, r²SCAN single point with band energies (18 atoms, 5×5×5 k-mesh, bands at 4 k-points): 15 s on 4 vCPUs (AMD EPYC).", "Our DFT code, r²SCAN DFPT Γ-point phonons, permittivity and Born charges with their ground state (18 atoms, 36 k-points, 128-point k-mesh for the field's response in a reduced basis): 4.1 min on 16 vCPUs (AMD EPYC).", "pydefect, finite-size charge corrections, 15 runs: 2 to 3 s each on 4 vCPUs, summing to 36 s.", "Its runs, timed or not, include those on the perfect crystal, and any on an element, but not those behind its hull of competing phases."]}}